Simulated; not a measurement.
{"formula": "HfHTeBr", "space_group": "R3m", "property": "one free layer's structure and bands, and the energy to peel it off the crystal", "method": {"name": "r²SCAN+rVV10", "program": "dft", "known_error": "In our tests its exfoliation energies lay within the wide scatter of measurements for three crystals and 35% under the one measurement for a fourth, the gaps of 11 monolayers were on average a fifth narrower than tunnelling spectra give on a substrate (which itself narrows them), and the ionisation energies of three dichalcogenides were within 0.15 eV of the usual values on a substrate, so that with the narrow gaps their affinities came out 0.4 to 0.6 eV too large, while wide-gap BN's ionisation energy was 1.5 eV too small."}, "notes": ["A layer's two faces differ, and the crystal's layers all point one way, so the free layer's energy includes that of the field across it, which the crystal lacks.", "Here k is in the reciprocal vectors of the layer's cell.", "The layer is polar, so its ionisation energies and affinities are for its lower face and then its upper one, by the heights in its structure.", "The layer's values leave out spin–orbit coupling, which can narrow a gap by several tenths of an eV, and move its edges, where they have Hf or Te states.", "The shortest contact between the crystal's layers is Te–Br.", "The layer was relaxed with about 14 Å of vacuum between its images, keeping its symmetry, and wasn't tested for distortions or unstable vibrations. Its cell is converged to about 0.3% by its stress, with any steps made between relaxations in fixed cells.", "The space group and the ground state are the bulk crystal's, as are the sizes of the errors in the later notes, though their warnings about the method hold for the layer too.", "The remaining notes are on the crystal's structure and ground state.", "The gap in r²SCAN+rVV10 is typically 20 to 30% too narrow, by our tests.", "With spin–orbit coupling a gap in r²SCAN+rVV10 is usually too narrow, so it needn't be nearer the real one than the gap without."], "caution": "Some of these results are doubtful; see the notes after them.", "values": {"exfoliation_energy_meV_per_Å2": 19.0, "exfoliation_energy_meV_per_atom": 55, "layer_band_gap_eV": 2.15, "layer_gap_is_direct": false, "layer_least_direct_gap_eV": 2.3, "layer_valence_top_at": "a point near k = (0.06, 0.03)", "layer_conduction_bottom_at": "a point 0.4 of the way from Γ to M", "layer_ionisation_energy_eV": [5.69, 4.74], "layer_electron_affinity_eV": [3.53, 2.59], "layer_step_in_vacuum_level_eV": 0.95, "layer_magnetic_order": "none", "layer_thickness_between_outermost_nuclei_Å": 3.83, "layer_strain_when_freed_percent": 0.0, "layer_spacing_in_the_crystal_Å": 7.22, "shortest_contact_between_layers_Å": 4.0}, "structure": {"free_layer": {"layer_group_in_its_standard_setting": "p3m1", "cell": {"a": 3.649, "b": 3.649, "gamma": 120.0}, "columns": ["element", "x", "y", "height_Å"], "atoms": [["Hf", 0.3333, 0.6667, 0.021], ["H", 0.6667, 0.3333, 0.068], ["Te", 0.0, 0.0, -1.916], ["Br", 0.0, 0.0, 1.916]], "relaxed_in": "r²SCAN+rVV10"}, "bulk_crystal": {"cell": {"a": 3.649, "c": 21.648}, "sites": [["Hf", "3a", 0, 0, 0], ["H", "3a", 0, 0, 0.3349], ["Te", "3a", 0, 0, 0.577], ["Br", "3a", 0, 0, 0.7533]], "relaxed_in": "r²SCAN+rVV10", "starting_structure": "a calculated one from the Alexandria database"}}, "ground_state": {"method": "r²SCAN+rVV10", "program": "dft", "energy_above_hull_meV_per_atom": 0, "magnetic_order": "none"}, "notes_on_the_results": {"notes": ["Where the edges lie is less sure than the gap, since other valleys may come close.", "The layer's gap in HSE06 isn't given, since that is set up only for a layer with a gap of its own whose two faces' vacuum levels differ by under 0.5 eV.", "In the DFT code's r²SCAN+rVV10, with no dipole correction, the layer's gap is 1.92 eV with spin–orbit coupling and 2.16 eV without. Without the dipole correction, the field of the layer's images can move both these results, so neither can be set against the 2.15 eV that it has with that correction.", "The gap with spin–orbit coupling isn't given as a value, since its run lacks a dipole correction."]}, "run_times": {"this_property": ["r²SCAN+rVV10 single point, 7 runs (4 atoms): from 7 s (36 k-points, cell with vacuum) to 16 s (196 k-points) on 4 vCPUs (Intel Xeon), summing to 74 s.", "r²SCAN+rVV10 relaxation in a fixed cell, 3 runs (4 atoms): from 9 s (49 k-points, cell with vacuum, 5 steps) to 14 s (196 k-points, 4 steps) on 4 vCPUs (Intel Xeon), summing to 34 s.", "r²SCAN+rVV10 single point with band energies, 6 runs (4 atoms, 49 k-points, cell with vacuum): from 9 s (bands at 11 k-points) to 22 s (bands at 39 k-points) on 4 vCPUs (Intel Xeon), summing to 86 s.", "r²SCAN+rVV10+SOC single point with band energies (4 atoms, 36 k-points, bands at 14 k-points, cell with vacuum): 16 s on 4 vCPUs (Intel Xeon).", "r²SCAN+rVV10+SOC single point with band energies (4 atoms, 36 k-points, with a search for the band edges over many further k-points, cell with vacuum): 14 s on 16 vCPUs (Intel Xeon).", "Together these used 18 vCPU-minutes."]}}